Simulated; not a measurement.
{"formula": "NiCo2Se4", "space_group": "C2/m", "property": "surface energy and work function", "of": {"face": "(0 0 1)", "termination": "half a plane of Se, with half a plane of Ni at 0.15 Å, half a plane of Se at 0.29 Å and Co at 1.60 Å beneath it as cut"}, "method": {"name": "r²SCAN on a slab", "program": "dft", "known_error": "In our r²SCAN tests on four faces of Fe and Ni, work functions were 0.25 to 1.0 eV too low, and Fe's mean surface energy matched measurement; other magnets' are untested."}, "notes": ["Those differ slightly, which adds to the error of any difference between the runs, and can by itself fail a check.", "The slab was started in the crystal's magnetic order, and no other was tried at the face.", "The surface stress is rough: in our test on one face of a metal, it went from 0.8 to 1.9 N/m with the mesh and the thickness.", "The moments are sizes, for each element's outermost atoms, however deep those lie. Each is within a sphere whose radius is about 0.4 of its atom's shortest bond, so a change in that bond at the face changes the value by that alone.", "The cut isn't flat, but goes round some atoms.", "The cut breaks 13.7 Co–Se (2.42 to 2.47 Å), 4.6 Ni–Co (2.77 Å) and 4.6 Ni–Se (2.47 Å) bonds per nm², for the two new faces together.", "The slab is bare and stoichiometric. A learned potential (PET-OMat) chose its cut and starting positions, from which r²SCAN relaxed it, with its middle held. A reconstruction may have been missed, and no other thickness was tried.", "The remaining notes are on the crystal's structure and ground state.", "A real form can lie above another if it is made at high pressure or temperature. DFT can also misrank two forms, as r²SCAN puts rutile above anatase, and hcp Co above bcc.", "Without a U, r²SCAN can turn an insulating sulfide or selenide with moments into a metal, as r²SCAN did GaV₄S₈ in our tests, though most such metals had no gap in HSE06 either.", "r²SCAN can give a metal moments that are too large, or that the real one lacks, and can choose the wrong order."], "structure": {"cell": {"a": 12.304, "b": 3.555, "c": 6.125, "beta": 119.36}, "sites": [["Ni", "2a", 0, 0, 0], ["Co", "4i", 0.2584, 0, 0.2725], ["Se", "4i", 0.1307, 0, 0.4616], ["Se", "4i", 0.364, 0, 0.0274]], "relaxed_in": "r²SCAN", "starting_structure": "a calculated one from the Materials Project", "slab": {"atoms": 28, "thickness_A": 10.7, "surface_cell": {"a": 3.56, "b": 12.3, "gamma": 90.0}}}, "values": {"surface_energy_J_per_m2": 0.64, "work_function_eV": 5.23, "tensile_surface_stress_averaged_over_directions_N_per_m": 1.1, "outer_atoms_move_out_from_slab_middle_A": {"Se": -0.08}, "moment_within_spheres_of_topmost_atoms_μB": {"Ni": 0.21}, "their_moment_within_spheres_in_the_crystal_μB": {"Ni": 0.93}}, "ground_state": {"method": "r²SCAN", "program": "dft", "energy_above_hull_meV_per_atom": 53, "magnetic_order": "antiferromagnetic"}, "notes_on_the_results": {"notes": ["The remaining notes are on the crystal's structure and ground state.", "The crystal lies 53 meV per atom above another structure of this formula, one built by analogy with a form of NiCo₂S₄, in space group Fd-3m."]}, "run_times": {"this_property": ["The learned potential PET-OMat, first guess at the structure, which DFT may not use (14 atoms): 10 s on 4 vCPUs (AMD EPYC).", "The learned potential PET-OMat, screening and relaxations of candidate slabs, 3 runs (at most 96 atoms): from 34 s (1 face) to 4.3 min (16 faces) on 16 vCPUs, summing to 7.5 min.", "r²SCAN relaxation in a fixed cell, 2 runs (28 atoms, 33 k-points, spin-polarised, cell with vacuum): 90 s (7 steps) and 2.9 min (6 steps) on 16 vCPUs (AMD EPYC).", "r²SCAN single point, 6 runs (spin-polarised): from 78 s (14 atoms, 1,040 k-points) to 2.8 min (28 atoms, 80 k-points, cell with vacuum) on 16 vCPUs (AMD EPYC), summing to 12 min.", "r²SCAN relaxation in a fixed cell (28 atoms, 33 k-points, spin-polarised, cell with vacuum, 14 steps): 33 min on 16 vCPUs (AMD EPYC).", "Together these used 15 vCPU-hours.", "These runs were for 3 cuts of its faces together."]}}